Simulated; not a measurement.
{"formula": "KPb2(CO3)2F", "space_group": "P6_3/mmc", "property": "phonon spectrum", "method": {"name": "harmonic phonons by finite displacements in r²SCAN+rVV10", "program": "The DFT code for the forces and phonopy 4.13 for the interpolation, with our own scripts for the force constants and sums", "known_error": "In our tests of r²SCAN on insulators without moments, the highest optical frequency at Γ, without any longitudinal shift, was typically 1.3% from the measured one (91 crystals) and the entropy at 298 K 1.2% (62), with nine in ten within about 6 and 4%, but one soft polar mode was 30% too low."}, "notes": ["The force constants are from frozen waves at 4 distinct wavevectors, on a superlattice that is at least 10 Å across.", "The LO–TO splitting is from Born charges and ε∞ found by perturbation theory with r²SCAN.", "The optical frequencies at Γ are without the shift of the longitudinal modes.", "The sums over the modes are given whether or not the crystal survives to each temperature, and leave out anharmonicity and thermal expansion.", "An instability between the calculated wavevectors could be missed, as could a weak one to a uniform strain.", "The Debye temperature is that of a Debye spectrum with the same mean frequency, and can lie far from the usual one, which rests on the sound waves.", "The vibrations are calculated without spin–orbit coupling, which can shift them with such heavy atoms.", "The remaining notes are on the crystal's structure and ground state.", "The gap in r²SCAN+rVV10 is typically 20 to 30% too narrow, by our tests.", "With spin–orbit coupling a gap in r²SCAN+rVV10 is usually too narrow, so it needn't be nearer the real one than the gap without."], "caution": "Some of these results are doubtful; see the notes after them.", "values": {"has_imaginary_modes": false, "highest_frequency_cm-1": 1511, "optical_frequencies_at_gamma_cm-1": [40, 40, 40, 40, 55, 55, 58, 73, 73, 78, 78, 90, 95, 95, 99, 100, 100, 115, 116, 116, 126, 126, 134, 134, 135, 135, 150, 151, 151, 168, 168, 178, 178, 196, 203, 203, 212, 214, 214, 216, 230, 230, 231, 315, 397, 682, 682, 683, 683, 687, 687, 687, 687, 833, 841, 860, 862, 1078, 1078, 1078, 1079, 1415, 1415, 1419, 1419, 1438, 1438, 1442, 1442], "highest_longitudinal_frequency_at_gamma_cm-1": 1511, "frequencies_at_zone_boundary_cm-1": {"A": [22, 22, 22, 22, 40, 40, 52, 52, 52, 52, 74, 74, 74, 74, 94, 94, 99, 99, 99, 99, 120, 120, 120, 120, 134, 134, 134, 134, 146, 146, 151, 151, 168, 168, 189, 189, 189, 189, 204, 204, 224, 224, 224, 224, 234, 234, 398, 398, 682, 682, 682, 682, 687, 687, 687, 687, 839, 839, 861, 861, 1078, 1078, 1079, 1079, 1417, 1417, 1417, 1417, 1440, 1440, 1440, 1440], "M": [30, 38, 44, 48, 52, 62, 67, 70, 70, 72, 79, 85, 86, 92, 95, 100, 101, 103, 106, 109, 135, 141, 143, 146, 157, 161, 162, 166, 174, 175, 179, 185, 187, 191, 192, 195, 201, 208, 213, 219, 228, 233, 244, 247, 249, 251, 319, 329, 691, 691, 695, 695, 708, 709, 709, 711, 833, 839, 857, 861, 1074, 1074, 1075, 1075, 1406, 1410, 1419, 1423, 1427, 1447, 1469, 1501], "L": [34, 34, 44, 44, 60, 60, 65, 65, 74, 74, 80, 80, 93, 93, 96, 96, 102, 102, 104, 104, 142, 142, 145, 145, 158, 158, 163, 163, 170, 170, 181, 181, 189, 189, 202, 202, 202, 202, 215, 215, 229, 229, 245, 245, 250, 250, 324, 324, 691, 691, 695, 695, 708, 708, 710, 710, 836, 836, 860, 860, 1074, 1074, 1075, 1075, 1408, 1408, 1421, 1421, 1435, 1435, 1487, 1487]}, "dispersion_cm-1": {"(ζ, 0, 0)": {"ζ = 0": [0, 0, 0, 40, 40, 40, 40, 55, 55, 58, 73, 78, 78, 90, 95, 95, 99, 100, 100, 112, 115, 116, 116, 126, 134, 134, 135, 135, 150, 151, 151, 168, 168, 178, 178, 196, 203, 203, 211, 212, 214, 214, 216, 229, 231, 272, 315, 397, 682, 682, 683, 683, 687, 687, 687, 697, 833, 841, 860, 862, 1078, 1078, 1078, 1079, 1415, 1415, 1419, 1419, 1438, 1438, 1442, 1511], "ζ = 1/4*": [26, 32, 39, 49, 56, 60, 62, 63, 70, 75, 76, 80, 86, 89, 91, 104, 107, 108, 112, 118, 123, 139, 139, 139, 142, 143, 152, 153, 156, 161, 167, 167, 176, 177, 179, 193, 206, 208, 209, 218, 221, 228, 232, 232, 237, 260, 316, 351, 686, 687, 691, 691, 695, 696, 699, 704, 833, 840, 858, 862, 1076, 1076, 1076, 1077, 1411, 1415, 1422, 1428, 1433, 1439, 1463, 1506], "ζ = 1/2": [30, 38, 44, 48, 52, 62, 67, 70, 70, 72, 79, 85, 86, 92, 95, 100, 101, 103, 106, 109, 135, 141, 143, 146, 157, 161, 162, 166, 174, 175, 179, 185, 187, 191, 192, 195, 201, 208, 213, 219, 228, 233, 244, 247, 249, 251, 319, 329, 691, 691, 695, 695, 708, 709, 709, 711, 833, 839, 857, 861, 1074, 1074, 1075, 1075, 1406, 1410, 1419, 1423, 1427, 1447, 1469, 1501]}, "(ζ, ζ, 0)": {"ζ = 0": [0, 0, 0, 40, 40, 40, 40, 55, 55, 58, 73, 78, 78, 90, 95, 95, 99, 100, 100, 112, 115, 116, 116, 126, 134, 134, 135, 135, 150, 151, 151, 168, 168, 178, 178, 196, 203, 203, 211, 212, 214, 214, 216, 229, 231, 272, 315, 397, 682, 682, 683, 683, 687, 687, 687, 697, 833, 841, 860, 862, 1078, 1078, 1078, 1079, 1415, 1415, 1419, 1419, 1438, 1438, 1442, 1511], "ζ = 1/3": [8, 44, 44, 55, 55, 64, 64, 64, 77, 81, 81, 84, 97, 108, 108, 110, 126, 126, 132, 141, 141, 153, 153, 153, 157, 157, 164, 165, 167, 168, 173, 178, 183, 183, 190, 190, 201, 213, 216, 216, 230, 230, 244, 244, 249, 249, 321, 321, 698, 698, 698, 698, 708, 708, 709, 709, 833, 839, 857, 861, 1073, 1074, 1075, 1075, 1415, 1415, 1424, 1424, 1443, 1443, 1464, 1464], "ζ = 1/2": [30, 38, 44, 48, 52, 62, 67, 70, 70, 72, 79, 85, 86, 92, 95, 100, 101, 103, 106, 109, 135, 141, 143, 146, 157, 161, 162, 166, 174, 175, 179, 185, 187, 191, 192, 195, 201, 208, 213, 219, 228, 233, 244, 247, 249, 251, 319, 329, 691, 691, 695, 695, 708, 709, 709, 711, 833, 839, 857, 861, 1074, 1074, 1075, 1075, 1406, 1410, 1419, 1423, 1427, 1447, 1469, 1501]}, "(0, 0, ζ)": {"ζ = 0": [0, 0, 0, 40, 40, 40, 40, 55, 55, 58, 73, 73, 78, 78, 90, 95, 95, 99, 100, 100, 116, 116, 126, 126, 134, 134, 135, 135, 141, 150, 151, 151, 168, 168, 178, 178, 196, 203, 203, 212, 214, 214, 229, 229, 231, 236, 397, 400, 682, 682, 683, 683, 687, 687, 687, 687, 838, 841, 860, 862, 1078, 1078, 1078, 1079, 1415, 1415, 1419, 1419, 1438, 1438, 1442, 1442], "ζ = 1/4*": [11, 11, 21, 32, 32, 47, 47, 53, 54, 54, 73, 73, 76, 76, 91, 96, 96, 97, 100, 100, 117, 117, 124, 124, 134, 134, 135, 135, 143, 149, 151, 151, 168, 168, 181, 181, 197, 197, 198, 210, 219, 219, 228, 228, 232, 235, 397, 399, 682, 682, 683, 683, 687, 687, 687, 687, 838, 841, 860, 862, 1078, 1078, 1079, 1079, 1416, 1416, 1419, 1419, 1439, 1439, 1442, 1442], "ζ = 1/2": [22, 22, 22, 22, 40, 40, 52, 52, 52, 52, 74, 74, 74, 74, 94, 94, 99, 99, 99, 99, 120, 120, 120, 120, 134, 134, 134, 134, 146, 146, 151, 151, 168, 168, 189, 189, 189, 189, 204, 204, 224, 224, 224, 224, 234, 234, 398, 398, 682, 682, 682, 682, 687, 687, 687, 687, 839, 839, 861, 861, 1078, 1078, 1079, 1079, 1417, 1417, 1417, 1417, 1440, 1440, 1440, 1440]}}, "density_of_states": {"bin_width_cm-1": 100, "percent_of_modes": [20, 30, 14, 3, 0, 0, 7, 4, 6, 0, 6, 0, 0, 0, 11, 0]}, "mean_frequency_cm-1": 442, "mean_frequency_by_element_cm-1": {"K": 153, "Pb": 73, "C": 989, "O": 472, "F": 192}, "debye_temperature_of_the_mean_frequency_K": 848, "widest_gap_cm-1": 327, "branch_groups": [{"branches": 46, "range_cm-1": [0, 272], "kinetic_energy_percent": {"O": 47, "Pb": 26, "K": 13}}, {"branches": 2, "range_cm-1": [315, 400], "kinetic_energy_percent": {"F": 88}}, {"branches": 8, "range_cm-1": [682, 711], "kinetic_energy_percent": {"O": 92}}, {"branches": 2, "range_cm-1": [833, 841], "kinetic_energy_percent": {"C": 78, "O": 22}}, {"branches": 2, "range_cm-1": [857, 862], "kinetic_energy_percent": {"C": 79, "O": 21}}, {"branches": 4, "range_cm-1": [1073, 1079], "kinetic_energy_percent": {"O": 100}}, {"branches": 8, "range_cm-1": [1406, 1511], "kinetic_energy_percent": {"C": 73, "O": 27}}], "zero_point_energy_meV_per_atom": 82.2, "vibrational_free_energy_meV_per_atom": {"50 K": 82, "100 K": 78, "200 K": 63, "298 K": 39, "600 K": -65, "1000 K": -255}, "vibrational_entropy_J_per_K_mol_atoms": {"50 K": 3.7, "100 K": 9.8, "200 K": 19.3, "298 K": 25.9, "600 K": 39.7, "1000 K": 51.2}, "isochoric_heat_capacity_J_per_K_mol_atoms": {"50 K": 6.1, "100 K": 11.5, "200 K": 15.5, "298 K": 17.7, "600 K": 21.6, "1000 K": 23.4}, "isochoric_specific_heat_at_298_K_J_per_g_K": 0.359, "mean_on_site_force_constant_N_per_m": {"K": 62, "Pb": 93, "C": 866, "O": 367, "F": 52}, "rms_displacement_along_one_axis_at_298_K_Å": null, "rms_displacement_along_one_axis_at_0_K_Å": null, "rms_displacement_by_axis_at_298_K_Å": null}, "structure": {"cell": {"a": 5.272, "c": 13.755}, "sites": [["K", "2c", "1/3", "2/3", 0.25], ["Pb", "4f", "1/3", "2/3", 0.5803], ["C", "4e", 0, 0, 0.1057], ["O", "12k", 0.141, 0.282, 0.1052], ["F", "2d", "1/3", "2/3", 0.75]], "relaxed_in": "r²SCAN+rVV10", "starting_structure": "a measured one from the Crystallography Open Database"}, "ground_state": {"method": "r²SCAN+rVV10", "program": "dft", "energy_above_hull_meV_per_atom": 0, "magnetic_order": "none"}, "notes_on_the_results": {"notes": ["No mode is imaginary at the wavevectors that were calculated. Between them the interpolation dips to 31i cm⁻¹ in a few modes, which is probably its own error. Calculated directly at K, where it gave 31i, the lowest mode is 8 cm⁻¹.", "The zone's boundary is listed only where a wave doubles the cell. The softest mode there has 73% of its kinetic energy on Pb and 15% on O, and moves the atoms mostly perpendicular to c.", "The displacements are unsettled and may be far off, and the sums at 50 to 200 K are less sure than the rest, since they rest on the longest waves, which the interpolation makes too soft.", "The dispersion's lines are in the reciprocal axes of the conventional cell, and run from Γ up to the wave that doubles the primitive cell. A point with * is interpolated, which is least sure for the lowest branches, and can make a real mode imaginary. At ζ = 0 the longitudinal modes have their shift for that direction. Here the interpolation may well make the lowest modes too soft."]}, "run_times": {"this_property": ["r²SCAN+rVV10 single point, 2 runs (24 atoms): 19 s (54 k-points) and 25 s (72 k-points) on 4 vCPUs (AMD EPYC).", "r²SCAN+rVV10 single point, 49 runs: from 10 s (24 atoms, 72 k-points) to 42 s (72 atoms, 18 k-points) on 16 vCPUs (AMD EPYC), summing to 22 min.", "r²SCAN DFPT permittivity and Born charges with their ground state (24 atoms, 50 k-points, further k-points of its own for the field's response): 15 s on 16 vCPUs (AMD EPYC).", "phonopy, phonon spectrum and thermal properties from given force constants (24 atoms): 5 s on 4 vCPUs (AMD EPYC).", "phonopy, phonon density of states from given force constants (24 atoms): 3 s on 4 vCPUs (AMD EPYC).", "phonopy, phonon dispersion from given force constants (24 atoms): 2 s on 4 vCPUs (AMD EPYC).", "Together these used 5.9 vCPU-hours."]}}